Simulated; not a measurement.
{"formula": "Ag12ZnAl6", "space_group": "R-3", "property": "Bader charges", "method": {"name": "r²SCAN, with Bader's analysis of the density", "program": "our DFT code", "known_error": "In our tests on over 100 crystals, our DFT code's and VASP's mean charges of an element differed by 0.01 e in the median, and by about 0.3 e at most, in perchlorates, where our DFT code's match a calculation with all the electrons."}, "notes": ["Sites are numbered by element in the order of the structure's list, and are given only where an element's atoms differ by 0.05 e or more.", "A Bader charge is not an oxidation state: in a salt it's usually smaller, and in an alloy it also counts how the atoms share the space.", "Our own script averages the atoms' charges, and gives any maximum of the density on a bond between two like atoms of a non-metal or metalloid to those atoms.", "Electrons between the atoms, as in an electride, count as an atom's unless the density has a maximum there."], "structure": {"cell": {"a": 12.422, "c": 6.995}, "sites": [["Ag", "18f", 0.0114, 0.1387, 0.6668], ["Ag", "18f", 0.0667, 0.5646, 0.6703], ["Zn", "3a", 0, 0, 0], ["Al", "18f", 0.0326, 0.2775, 0.329]], "relaxed_in": "r²SCAN", "starting_structure": "a calculated one from the Alexandria database"}, "values": {"mean_charges_e": {"Ag": -0.46, "Zn": 0.34, "Al": 0.86}, "charges_of_unlike_sites_e": {"Ag1": -0.4, "Ag2": -0.52}, "mean_basin_volumes_Å3": {"Ag": 18.7, "Zn": 13.9, "Al": 12.3}}, "ground_state": {"method": "r²SCAN", "program": "our DFT code", "energy_above_hull_meV_per_atom": 32, "magnetic_order": "none"}, "run_times": {"this_property": ["Our DFT code, r²SCAN single point with Bader charges (19 atoms, 7×7×7 k-mesh): 14 s on 16 vCPUs (AMD EPYC)."]}}